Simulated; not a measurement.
{"formula": "MnV3Sb2(PO4)6", "space_group": "P1", "property": "relaxed structure and formation energy", "method": {"name": "r²SCAN+U (U = 1.7 eV on Mn and 1 eV on V)", "program": "dft", "known_error": "On oxides and halides with a U in our tests, it missed measured formation enthalpies by 0.03 eV per atom and volumes by 1% on average. Its competing phases and elements may have used any of our builds. Put on one zero, their energies agreed within 0.13 meV per atom in nine of ten, but about one magnetic run in fifty ended in another state."}, "notes": ["A learned potential took the relaxation's first steps, and DFT finished it. No distortion of lower symmetry was looked for, except any that an order of spins or orbitals brings, so the crystal may be unstable against one.", "The values with spin–orbit coupling rest on a further run, with no atom moved and the spins started along c. All the others leave it out.", "The hull is built from a list of measured and predicted phases of these elements, in the same method. Most of those were relaxed by a learned potential and then loosely by DFT, which in a few left the potential's cell as it was.", "The energies of the metals with a U, and of O₂, F₂ and Cl₂, each have a shift that is fitted to measured formation enthalpies.", "A label such as V1 counts that element's sites, in the structure's order.", "The formation energy is relative to Mn's fitted energy, V's fitted energy, rhombohedral Sb, black P (measured enthalpies usually start from red P or else from white P, which lies higher) and O₂'s fitted energy.", "In our tests on oxides, the gap in r²SCAN with a U missed measured ones by 0.5 eV on average, and was about as often too wide as too narrow.", "r²SCAN+U can choose the wrong magnetic order, or give one to a crystal that really has none.", "With a U, an order of the d orbitals can distort a crystal far more than it really does."], "caution": "Some of these results are doubtful; see the notes after them.", "structure": {"cell": {"a": 8.521, "b": 8.526, "c": 8.989, "alpha": 90.22, "beta": 118.18, "gamma": 119.86}, "sites": [["Mn", "1a", 0, 0, 0], ["V", "1a", 0.3851, 0.1956, 0.5792], ["V", "1a", 0.3881, 0.6962, 0.0834], ["V", "1a", 0.993, 0.4982, 0.4897], ["Sb", "1a", 0.7212, 0.8593, 0.5813], ["Sb", "1a", 0.7321, 0.3674, 0.0944], ["P", "1a", 0.1733, 0.7951, 0.2659], ["P", "1a", 0.1836, 0.8846, 0.7711], ["P", "1a", 0.4688, 0.5899, 0.7691], ["P", "1a", 0.4737, 0.3834, 0.2668], ["P", "1a", 0.8833, 0.2991, 0.7653], ["P", "1a", 0.8886, 0.0948, 0.2712], ["O", "1a", 0.0412, 0.592, 0.2923], ["O", "1a", 0.0668, 0.7227, 0.6002], ["O", "1a", 0.0766, 0.4596, 0.932], ["O", "1a", 0.0987, 0.1544, 0.441], ["O", "1a", 0.2554, 0.5363, 0.5974], ["O", "1a", 0.2809, 0.9494, 0.4314], ["O", "1a", 0.3129, 0.855, 0.939], ["O", "1a", 0.3142, 0.2115, 0.1024], ["O", "1a", 0.3174, 0.0734, 0.7539], ["O", "1a", 0.3446, 0.7956, 0.2519], ["O", "1a", 0.4583, 0.5531, 0.2447], ["O", "1a", 0.4754, 0.6307, 0.9356], ["O", "1a", 0.491, 0.3499, 0.4367], ["O", "1a", 0.5053, 0.4364, 0.7544], ["O", "1a", 0.6447, 0.7795, 0.7654], ["O", "1a", 0.6735, 0.2413, 0.7442], ["O", "1a", 0.7021, 0.4526, 0.2903], ["O", "1a", 0.7048, 0.9121, 0.2582], ["O", "1a", 0.8443, 0.2557, 0.2921], ["O", "1a", 0.8757, 0.3437, 0.5948], ["O", "1a", 0.891, 0.1013, 0.1042], ["O", "1a", 0.8962, 0.1205, 0.7614], ["O", "1a", 0.9872, 0.8673, 0.7659], ["O", "1a", 0.9956, 0.7833, 0.0969]], "relaxed_in": "r²SCAN+U (U = 1.7 eV on Mn and 1 eV on V)", "before_relaxation": {"source": "a calculated one from the Materials Project", "space_group": "R3", "cell": {"a": 8.737, "c": 21.934}, "sites": [["Mn", "3a", 0, 0, 0], ["V", "3a", 0, 0, 0.2027], ["V", "3a", 0, 0, 0.4982], ["V", "3a", 0, 0, 0.7045], ["Sb", "3a", 0, 0, 0.3526], ["Sb", "3a", 0, 0, 0.8546], ["P", "9b", 0.04, 0.3728, 0.7669], ["P", "9b", 0.0467, 0.6698, 0.2659], ["O", "9b", 0.0119, 0.2151, 0.0408], ["O", "9b", 0.0151, 0.1822, 0.7695], ["O", "9b", 0.0234, 0.8371, 0.2675], ["O", "9b", 0.1407, 0.4673, 0.8252], ["O", "9b", 0.1423, 0.6738, 0.3242], ["O", "9b", 0.1462, 0.6719, 0.2075], ["O", "9b", 0.1645, 0.6907, 0.5938], ["O", "9b", 0.1687, 0.4873, 0.1014]]}}, "values": {"formation_energy_eV_per_atom": -2.33, "energy_above_hull_meV_per_atom": 63, "band_gap_eV": 0.46, "gap_is_direct": false, "least_direct_gap_eV": 0.48, "density_g_per_cm3": 3.58, "volume_Å3_per_atom": 13.17, "magnetic_order": "ferromagnetic", "kind_of_order_is_decided_in_this_method": true, "net_moment_μB_per_formula_unit": 10.0, "formation_energy_with_spin_orbit_eV_per_atom": -2.327, "band_gap_with_spin_orbit_eV": 0.45, "dimensions_of_bonding": 3, "is_polar": true, "nearest_neighbours_Å": {"P–O": 1.5, "V–O": 1.79, "Mn–O": 2.02, "Sb–O": 2.05}, "neighbours": {"Mn": "6 O (3 at 2.02 to 2.04 and 3 at 2.32 to 2.36 Å) [MnO₆ octahedron, uneven bonds, angles 68 to 107°]", "V1 and V2": "6 O at 1.97 to 2.05 Å [VO₆ octahedron, angles 83 to 95°]", "V3": "6 O (3 at 1.79 to 1.81 and 3 at 2.07 to 2.08 Å) [VO₆ octahedron, uneven bonds, angles 74 to 102°]", "Sb1": "6 O (3 at 2.05 and 3 at 2.89 to 2.95 Å) [SbO₃ trigonal pyramid]", "Sb2": "3 O at 2.07 Å [distorted SbO₃ trigonal pyramid]", "P1, P2, P3, P4, P5 and P6": "4 O at 1.50 to 1.63 Å", "O1, O17 and O19": "1 P at 1.62 to 1.63 Å, 1 Sb at 2.07 Å and 1 V at 2.07 to 2.08 Å", "O2, O4, O5, O6, O7, O11, O12, O16 and O20": "1 P at 1.50 to 1.56 Å and 1 V at 1.79 to 2.01 Å (P–O–V 144 to 158°)", "O3, O9, O13 and O14": "1 P at 1.50 to 1.51 Å and 1 V at 2.03 to 2.05 Å (P–O–V 141 to 154°)", "O8, O21 and O24": "1 P at 1.51 Å and 1 Mn at 2.02 to 2.04 Å (P–O–Mn 128 to 131°)", "O10 and O18": "1 P at 1.51 to 1.52 Å, 1 V at 2.00 to 2.04 Å (P–O–V 142°) and 1 Sb at 2.89 to 2.94 Å", "O15, O22 and O23": "1 P at 1.58 Å, 1 Sb at 2.05 Å (P–O–Sb 135 to 136°) and 1 Mn at 2.32 to 2.36 Å"}, "shortest_distances_of_other_pairs_Å": {"V–Sb": 2.98, "Mn–Sb": 3.15}, "lowest_mixture_of_other_formulas": [{"formula": "VPO4", "space_group": "Cmcm", "share_of_atoms": 0.5, "formation_energy_eV_per_atom": -2.574, "structure_is_from": "the Materials Project"}, {"formula": "SbPO4", "space_group": "P2_1/m", "share_of_atoms": 0.25, "formation_energy_eV_per_atom": -2.124, "structure_is_from": "the Materials Project"}, {"formula": "Mn2P2O7", "space_group": "C2/m", "share_of_atoms": 0.153, "formation_energy_eV_per_atom": -2.459}, {"formula": "SbO(PO4)", "space_group": "C2/c", "share_of_atoms": 0.097, "formation_energy_eV_per_atom": -2.045, "structure_is_from": "the Materials Project"}], "energy_above_that_mixture_meV_per_atom": 63}, "notes_on_the_results": {"notes": ["The crystal's relaxation began in space group R3 with 36 atoms in the primitive cell, and didn't keep that symmetry.", "Through its 6 O, Mn shares a face with 1 Sb, and corners with 6 P. Through its 6 O, V1 shares corners with 6 P. Through their 6 O, V2 and V3 each share a face with 1 Sb, and corners with 6 P. Through its 6 O, Sb1 shares faces with 1 Mn and 1 V, and corners with 6 P. Through its 3 O, Sb2 shares a face with 1 V, and corners with 3 P. Through their 4 O, P1, P4 and P6 each share corners with 1 Mn, 3 V and 2 Sb. Through their 4 O, P2, P3 and P5 each share corners with 1 Mn, 3 V and 1 Sb.", "Without a learned potential's first steps, DFT ends in a similar structure, which isn't clearly lower.", "No other structure of this formula was found to lie lower.", "Occupations of the d shells' natural orbitals, out of 1 for each spin, with U = 1.7 eV on Mn and 1 eV on V: Mn, majority 1.00 × 2, 0.99, 0.98 × 2 and minority 0.08 × 2, 0.03 × 3; V1, majority 0.98, 0.97, 0.22, 0.20, 0.13 and minority 0.19, 0.18, 0.09, 0.07, 0.06; V3, majority 0.99, 0.32, 0.31, 0.27, 0.25 and minority 0.27, 0.26, 0.18, 0.17, 0.11; V2, majority 0.99, 0.96, 0.23, 0.20, 0.13 and minority 0.20, 0.18, 0.09, 0.07, 0.06.", "The electrons with a U may settle in several states, and this is the lowest that a search found in this cell. The orbitals with a U have less symmetry than the starting structure, and the atoms were free to follow.", "The band gap is indirect, from the zone-boundary point k = (0, 0.5, −0.5) to the zone-boundary point k = (0, 0.5, 0). Both edges of the gap belong to the majority spin. The least direct gap within one spin lies at the zone-boundary point k = (0, 0.5, −0.5). Here k is in the reciprocal axes of the conventional cell."]}, "run_times": {"relaxation_and_ground_state": ["The learned potential PET-OMat, first guess at the structure, which DFT may not use (36 atoms): 15 s on 4 vCPUs (AMD EPYC).", "r²SCAN+U single point, 4 runs (36 atoms, spin-polarised): from 44 s (25 k-points) to 7.2 min (3×3×3 k-mesh) on 16 vCPUs (AMD EPYC), summing to 11 min.", "r²SCAN+U search for the lowest filling of the orbitals, 2 runs (36 atoms, 9 k-points, spin-polarised, light settings): 25 to 27 min each on 4 vCPUs (AMD EPYC).", "r²SCAN+U search for the lowest filling of the orbitals, 4 runs (36 atoms, 8 k-points, spin-polarised, light settings): 40 s to 4.0 min each on 16 vCPUs (AMD EPYC), summing to 8.7 min.", "r²SCAN+U single point, 153 runs (spin-polarised): from 15 s (36 atoms, 12 k-points, light settings) to 4.9 min (36 atoms, 192 k-points) on 16 vCPUs (AMD EPYC), summing to 3.0 h.", "r²SCAN+U relaxation, 20 runs (spin-polarised): from 92 s (36 atoms, 3×3×3 k-mesh, 6 steps) to 10 min (72 atoms, 24 k-points, 11 steps) on 16 vCPUs (AMD EPYC), summing to 99 min.", "r²SCAN+U single point with band energies, 3 runs (36 atoms, spin-polarised): from 43 s (3×3×3 k-mesh, bands at 18 k-points) to 3.8 min (96 k-points, bands at 196 k-points) on 16 vCPUs (AMD EPYC), summing to 7.3 min.", "r²SCAN+U+SOC single point with band energies (36 atoms, 3×3×3 k-mesh, bands at 18 k-points): 2.4 min on 16 vCPUs (AMD EPYC).", "Together these used 86 vCPU-hours."]}}